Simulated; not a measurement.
{"formula": "BaRh3Pb6", "space_group": "Cmcm", "property": "orbital make-up of the electronic states", "method": {"name": "r²SCAN, with Löwdin's projections of the states", "program": "our DFT code", "known_error": "In our tests on 61 crystals, our DFT code and VASP agreed within 0.05 eV on a centre and 1 point on a share nine times in ten, but another choice of orbitals often changes a share by 10 to 60% of itself, and typically moves a centre by 0.1 eV, or by 0.3 for an early metal's d and 0.7 for a metal's p."}, "notes": ["Our DFT code projects the states on free atoms' orbitals, made orthogonal by Löwdin's method, and our own script averages over energy, so counts and shares are approximate.", "A shell's centre is the mean energy of the middle 80% of its filled states, over all its element's atoms, and its marks are the means around their 10% and 90% points. Its count includes its share of the bonds, so a formally empty shell has one too.", "Energies are from the Fermi level, and states are counted down to −12 eV, or −17 for Ba 5p, Pb 6s and Pb 6p. A shell may have gaps between its marks, so its centre is a mean and needn't be a level. Weight in a distant band can pull a mark far out, and the centre too.", "Densities of states are of both spins, and are converged to about 5%, except beside narrow peaks and in dips. Those at the Fermi level are averaged over about 0.1 eV, so beside a steep edge they take in its tail.", "The rest of the states lies in shells that aren't named, such as most elements' outer s, or in no orbital, as between the atoms. Most metals' empty p shells aren't projected on, so their neighbours' counts and shares take in part of that weight.", "The empty d shell of Ba is projected on for the shares, and not for the counts.", "The d shell of Ba is wide enough to take in part of the neighbours' states, so its weight at the Fermi level can be too high.", "These states are calculated without spin–orbit coupling, which would split Ba 5p and Pb 6p."], "values": {"filled_shells": {"Ba 5p": {"electrons_per_atom": 5.9, "centre_eV": -14.4, "lower_mark_eV": -14.5, "upper_mark_eV": -14.1}, "Rh 4d": {"electrons_per_atom": 8.5, "centre_eV": -2.36, "lower_mark_eV": -4.0, "upper_mark_eV": -1.0}, "Pb 6s": {"electrons_per_atom": 1.6, "centre_eV": -8.76, "lower_mark_eV": -10.5, "upper_mark_eV": -4.6}, "Pb 6p": {"electrons_per_atom": 2.5, "centre_eV": -2.78, "lower_mark_eV": -7.0, "upper_mark_eV": -0.7}}, "states_at_the_fermi_level_per_eV_per_atom": 0.42, "mean_states_per_eV_per_atom_in_ranges_from_the_fermi_level": {"−1.5 to 0 eV": 0.64, "−0.3 to 0 eV": 0.44, "0 to 0.3 eV": 0.41, "0 to 1.5 eV": 0.48}, "shares_at_the_fermi_level_percent": {"Pb 6p": 44, "Rh 4d": 36, "Pb 6s": 8, "Ba 5d": 8, "the rest": 4}, "states_at_the_fermi_level_per_eV_per_atom_of_its_element": {"Ba 5d": 0.33, "Rh 4d": 0.51, "Pb 6s": 0.056, "Pb 6p": 0.31}}, "structure": {"cell": {"a": 8.299, "b": 27.246, "c": 4.561}, "sites": [["Ba", "4c", 0, 0.0903, 0.25], ["Rh", "4c", 0, 0.5375, 0.25], ["Rh", "8g", 0.1897, 0.717, 0.25], ["Pb", "4c", 0, 0.2492, 0.25], ["Pb", "4c", 0, 0.635, 0.25], ["Pb", "8g", 0.199, 0.8278, 0.25], ["Pb", "8g", 0.2012, 0.4546, 0.25]], "relaxed_in": "r²SCAN", "starting_structure": "a calculated one from the Materials Project"}, "ground_state": {"method": "r²SCAN", "program": "our DFT code", "energy_above_hull_meV_per_atom": 0, "magnetic_order": "none"}, "notes_on_the_results": {"notes": ["Within 1.5 eV of the Fermi level the density of states, per eV and atom and averaged over about 0.1 eV, is highest (1.22) at the lower end of that range. Within 1.5 eV of the Fermi level it is lowest (0.38) at +0.30 eV."]}, "run_times": {"this_property": ["Our DFT code, r²SCAN single point with density of states, 2 runs (20 atoms, 200 k-points, 1,215-point k-mesh for the density of states): 2.3 to 2.5 min each on 16 vCPUs (AMD EPYC).", "Of these, the runs added for the analysis of the shells (methods run: r²SCAN) used 40 vCPU-minutes.", "Of these, the runs added for the analysis of the Fermi level (methods run: r²SCAN) used 36 vCPU-minutes.", "A calculation may also rest on runs that weren't added for it."]}}